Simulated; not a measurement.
{"formula": "Ba2MgGe2O7", "space_group": "P-42_1m", "property": "Bader charges", "method": {"name": "r²SCAN, with Bader's analysis of the density", "program": "our DFT code", "known_error": "In our tests on over 100 crystals, our DFT code's and VASP's mean charges of an element differed by 0.01 e in the median, and by about 0.3 e at most, in perchlorates, where our DFT code's match a calculation with all the electrons."}, "notes": ["Sites are numbered by element in the order of the structure's list, and are given only where an element's atoms differ by 0.05 e or more.", "A Bader charge is not an oxidation state: in a salt it's usually smaller, and in an alloy it also counts how the atoms share the space.", "Our own script averages the atoms' charges, and gives any maximum of the density on a bond between two like atoms of a non-metal or metalloid to those atoms.", "The remaining notes are on the crystal's structure and ground state.", "The gap in r²SCAN is typically 20 to 30% too narrow, by our tests."], "values": {"mean_charges_e": {"Ba": 1.64, "Mg": 1.75, "Ge": 2.4, "O": -1.41}, "charges_of_unlike_sites_e": {"O1": -1.38, "O2": -1.36, "O3": -1.44}, "mean_basin_volumes_Å3": {"Ba": 24.8, "Mg": 5.2, "Ge": 8.4, "O": 17.6}}, "structure": {"cell": {"a": 8.388, "c": 5.562}, "sites": [["Ba", "4e", 0.1651, 0.6651, 0.4911], ["Mg", "2a", 0, 0, 0], ["Ge", "4e", 0.3589, 0.8589, 0.0421], ["O", "2c", 0, 0.5, 0.8394], ["O", "4e", 0.3612, 0.8612, 0.7315], ["O", "8f", 0.0792, 0.1829, 0.8142]], "relaxed_in": "r²SCAN", "starting_structure": "a calculated one from the Materials Project"}, "ground_state": {"method": "r²SCAN", "program": "our DFT code", "energy_above_hull_meV_per_atom": 0, "magnetic_order": "none"}, "run_times": {"this_property": ["Our DFT code, r²SCAN single point with Bader charges (24 atoms, 175 k-points): 18 s on 16 vCPUs (AMD EPYC)."]}}